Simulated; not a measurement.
{"formula": "Sc5Si2Se2", "space_group": "Cmce", "property": "electric field gradients and quadrupole couplings", "method": {"name": "r²SCAN", "program": "dft", "known_error": "In our tests on 74 crystals, none a known magnet or with a U, 83 quadrupole couplings lay typically 10% from the measured ones, but small ones can be far off, and in four salts with nearly degenerate d orbitals Fe's Mössbauer splittings were mostly 1.6 to 3 times too large."}, "notes": ["The gradients are for atoms at rest. Vzz is the tensor's principal value of largest size. A coupling is the size of eQVzz/h, for the isotope's tabulated quadrupole moment Q (Stone, IAEA, INDC(NDS)-0833, 2021). A site's number counts its element's sites in the structure's order.", "The gradients are those of the magnetic state, whose order, uneven filling of the orbitals or slight distortion can give a site a gradient or an asymmetry that the structure's symmetry forbids. Where it makes a site's atoms differ, the largest is given. An NQR line leaves out the hyperfine field of that order, which would split it."], "caution": "Some of these results are doubtful; see the notes after them.", "structure": {"cell": {"a": 13.69, "b": 7.127, "c": 7.119}, "sites": [["Sc", "4a", 0, 0, 0], ["Sc", "16g", 0.1313, 0.1669, 0.3329], ["Si", "8f", 0, 0.127, 0.6258], ["Se", "8d", 0.2037, 0, 0]], "relaxed_in": "r²SCAN", "starting_structure": "a calculated one from the Alexandria database"}, "values": {"sites": {"Sc1": {"Vzz_1e21_V_per_m2": 5.19, "asymmetry": 0.11, "Vzz_axis": "along a (towards a neighbouring Se)", "isotope": "45Sc", "quadrupole_coupling_size_MHz": 27.6, "highest_NQR_line_MHz": 5.91}, "Sc2": {"Vzz_1e21_V_per_m2": 1.0, "asymmetry": 0.8, "Vzz_axis": "at 85° to its shortest bond (to Si)", "isotope": "45Sc", "quadrupole_coupling_size_MHz": 5.3, "highest_NQR_line_MHz": 1.06}, "Si": {"Vzz_1e21_V_per_m2": 2.66, "asymmetry": 0.0}, "Se": {"Vzz_1e21_V_per_m2": -1.61, "asymmetry": 0.48}}}, "ground_state": {"method": "r²SCAN", "program": "dft", "energy_above_hull_meV_per_atom": 34, "magnetic_order": "ferromagnetic"}, "notes_on_the_results": {"notes": ["At Si and Se, a coarser mesh of k-points may change the gradient by up to a quarter, or by 0.04 × 10²¹ V/m² where it is small.", "The remaining notes are on the crystal's structure and ground state.", "DFT often gives a metal weak moments that the real one lacks, so this one's may not be real."]}, "run_times": {"this_property": ["r²SCAN single point with electric field gradients, 2 runs (18 atoms, spin-polarised): 36 s (256 k-points) and 84 s (640 k-points) on 16 vCPUs (AMD EPYC)."]}}